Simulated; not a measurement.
{"step": "Hf(N(CH3)2)(NH2)(Cp)* → Hf(NH2)(Cp)* + N(CH3)2*", "abbreviations": {"Cp": "cyclopentadienyl, C5H5"}, "face": "HfN(100)", "about": "Part of a network of reactions for the thermal atomic layer deposition of HfN on itself. The slab was cut from the crystal at rev-vdW-DF2's lattice (a = 4.529 Å), and is 6.9 Å thick, with its lowest 50% of atoms held and Hf and N outermost. In rev-vdW-DF2 it had the lowest surface energy of 6 endings with the film's own formula, of 6 low-index faces that aren't polar, each in its smallest cell. In rev-vdW-DF2's tests of this slab with Cl, CO and an adatom, a finer k-mesh than the energies' moved an energy of adsorption by up to 0.02 eV (1.1%), a wider cell (where the site was the same) by 0.01 eV (0.6%), and more held layers by 0.07 eV (3.0%), where the percentages are of those energies' mean size. Its low work function can bring the program's warning of density in the vacuum, but 7.5 Å more vacuum moved the energies of NH₃, NH₂ and Br by at most 0.001 eV (0.1% of their binding). Vibrations are taken on a rigid slab, so by the reduced mass the stretch of a bond to one of its N, other than H's, can be a quarter or more too low.", "method": "Plane-wave PAW DFT in our DFT code. rev-vdW-DF2 made the structures and vibrations, from starts that learned potentials proposed, and r²SCAN+rVV10, optB88-vdW and RPBE are single points on those structures. optB88-vdW is close kin to rev-vdW-DF2, so their agreement shows little, and RPBE has no dispersion, so it binds large fragments too weakly. A star marks what is adsorbed. Each fragment is alone in its cell on a clean face, where a film that grows is crowded and rough. Energies are electronic, with no zero-point energy unless they say so. The slab is Hf60N60, with its lowest 60 atoms held, in a cell of 1.54 nm² by 25 Å, with a dipole correction. Its k-mesh is 2×2 shifted for structures and 3×3 shifted for energies, which are extrapolated from a Gaussian smearing of 0.2 eV. Each energy had a search for lower electronic states. rev-vdW-DF2's also tested for a magnet, and the other methods have spin only where it found one. Wavenumbers are with the slab held still, so by the reduced mass the stretch of a bond to one of its atoms is too low, by up to about half where that atom is much the lighter. Reactants and products are each at their lowest found, and apart, from runs that aren't among those timed here. Atoms count as bonded within 1.22 times the sum of their covalent radii plus 0.1 Å, and hollows of different stacking aren't told apart.", "search": "The learned potential PET-MAD began 18 scans and 40 guesses with the bonds half made, and refined the lowest, which it also tried at 24 other places. Another learned potential climbed from 32 copies of the lowest tops. DFT tried 2 of the lowest paths, and a lower one may exist. Moves between sites and conformers are taken to be faster than the step. One calculator jumped between all these structures, which is the likely cause of any warning on its trajectory's energy.", "known_errors": ["Against 15 barriers of small molecules on Ru, Rh, Ir and NiAl, derived from measurements (three are those of functionals that match molecular beams, one of them RPBE), the mean absolute error was 0.41 eV (46% of the mean size) in rev-vdW-DF2, 0.50 (55%) in r²SCAN+rVV10, 0.35 (39%) in optB88-vdW and 0.16 (18%) in RPBE. On average rev-vdW-DF2 put the 7 from the gas 0.56 eV (77%) too low, the 5 splittings on the surface 0.29 eV (31%) too low and the 3 recombinations 0.28 eV (22%) too high. In rev-vdW-DF2, 29 differences between them of over 0.2 eV (0.87 on average) were 58% off, and 86% had the right sign. So rev-vdW-DF2 missed our pass mark (0.2 eV and 25%, with differences under 50% off and 85% right in sign). RPBE met it. Trends between faces are barely tested. No measured case had a halogen, a precursor or a large ligand, or was on Mo or a silicide.", "In all 26 whole reactions that were checked against tabulated enthalpies (of metal halides, carbonyls and RuO₄), all four methods put the way from the gaseous precursor to the film too far uphill, by a mean 1.6 to 1.9 eV a molecule (47% to 57% of the mean size). Their spread doesn't show this error, and how it's shared among the steps is unknown.", "A random 162 steps were searched again on PET-MAD alone, about three times as hard and from another seed. In rev-vdW-DF2 its top was over 0.1 eV lower (about 14% of a typical barrier) in 24, and that much higher in 11. Only 10 of the lower ones were converged saddles that lead to the products, and those were at most 0.5 eV lower.", "As a test of the program alone, VASP made r²SCAN+rVV10 single points on the same structures for 1099 steps of smaller fragments without spin. Its barriers differed from our DFT code's by a mean 0.004 eV (0.6% of their mean size), and by at most 0.03."], "outcome": "The top is a saddle that was converged on DFT's forces, with a negative curvature along its mode. DFT relaxations from its two sides gave the structures before and after it. Those could stop at 0.05 eV/Å, so either may be a shelf and no true minimum.", "top_above_the_reactants_eV": {"rev-vdW-DF2": 1.11, "r²SCAN+rVV10": 1.07, "optB88-vdW": 1.07, "RPBE": 1.09, "range": "0.04 eV, 4% of their mean size (0.04 eV without RPBE)"}, "reaction_energy_eV": {"rev-vdW-DF2": 0.46, "r²SCAN+rVV10": 0.38, "optB88-vdW": 0.43, "RPBE": 0.12, "range": "0.34 eV, 98% of their mean size (0.08 eV without RPBE)", "signs": "agree"}, "rates": {"about": "By transition-state theory, at kT/h over the highest in free energy of the top and the two sides, with no tunnelling, diffusion or count of equivalent paths. Where two fragments meet, a constant is per site, and is to be multiplied by both coverages. The adsorbate's atoms vibrate harmonically on a rigid slab, with imaginary modes and those under 50 cm⁻¹ raised to that, which understates the entropy of what is loosely bound.", "°C": [200, 300, 400], "forward": {"rev-vdW-DF2_zero_point_change_to_the_top_eV": -0.07, "rev-vdW-DF2_prefactor_over_the_top_at_300_°C_per_s": "5.9e+12", "log10_rate_constant_per_s": {"rev-vdW-DF2": [1.6, 3.6, 5.0], "r²SCAN+rVV10": [2.0, 3.9, 5.3], "optB88-vdW": [2.0, 3.9, 5.3], "RPBE": [1.8, 3.8, 5.2], "range": [0.4, 0.3, 0.3], "range_without_RPBE": [0.4, 0.3, 0.3]}}, "backward": {"rev-vdW-DF2_zero_point_change_to_the_top_eV": 0.02, "rev-vdW-DF2_prefactor_over_the_top_at_300_°C_per_s": "1.9e+11", "log10_rate_constant_per_s": {"rev-vdW-DF2": [4.2, 5.4, 6.3], "r²SCAN+rVV10": [3.8, 5.1, 6.0], "optB88-vdW": [4.2, 5.4, 6.3], "RPBE": [0.8, 2.6, 3.9], "range": [3.4, 2.8, 2.4], "range_without_RPBE": [0.4, 0.3, 0.3]}}}, "in_rev-vdW-DF2": {"apart": {"Hf(N(CH3)2)(NH2)(Cp)*": "Hf to 4 Hf and 1 N; N to 1 Hf (×2)", "Hf(NH2)(Cp)*": "Hf to 4 Hf and 1 N; C to 1 Hf; N to 1 Hf", "N(CH3)2*": "N to 1 Hf"}, "along_the_path": {"before": {"eV_against_the_top_on_the_structures_mesh": -1.11, "parting_Hf1–N6_Å": 2.29, "bonded": "Hf to 4 Hf and 1 N; N to 1 Hf (×2)"}, "top": {"eV_against_the_top_on_the_structures_mesh": 0.0, "parting_Hf1–N6_Å": 3.42, "bonded": "Hf to 4 Hf and 1 N; N to 1 Hf (×2); C to 1 Hf"}, "after": {"eV_against_the_top_on_the_structures_mesh": -0.7, "parting_Hf1–N6_Å": 5.06, "bonded": "Hf to 4 Hf and 1 N; N to 1 Hf (×2); C to 1 Hf"}}, "at_the_top": {"bonds_to_the_slab_Å": {"Hf1–N(s)": [2.13], "Hf1–Hf(s)": [3.03, 3.1, 3.18, 3.23], "N6–Hf(s)": [2.23], "C11–Hf(s)": [2.82], "N21–Hf(s)": [2.28]}, "own_bonds_Å": {"C2–N6": 1.45, "N6–C7": 1.46, "Hf1–C11": 2.47, "Hf1–C13": 2.5, "C11–C13": 1.44, "Hf1–C15": 2.54, "C13–C15": 1.42, "Hf1–C17": 2.53, "C15–C17": 1.42, "Hf1–C19": 2.49, "C11–C19": 1.43, "C17–C19": 1.42, "Hf1–N21": 2.2}, "bader_charge_e": -0.71, "bader_charges_e": {"Hf1": 1.35, "C2": 0.33, "N6": -1.15, "C7": 0.34, "C11": -0.28, "C13": -0.15, "C15": -0.15, "C17": -0.15, "C19": -0.16, "N21": -1.34}, "work_function_eV": {"clean": 2.87, "with_it": 2.86}, "d_band_centre_of_the_bonded_atoms_when_clean_eV": 1.44, "largest_move_of_a_slab_atom_Å": 0.29, "wavenumbers_cm-1": "160i 51 72 79 86 97 106 107 139 172 187 215 241 251 253 277 293 326 345 433 465 471 582 586 614 640 731 749 763 807 821 850 862 915 971 984 1023 1033 1046 1054 1094 1099 1123 1192 1229 1330 1349 1365 1386 1393 1401 1405 1422 1430 1445 1469 2785 2817 2824 2865 2898 2961 2972 3115 3130 3147 3152 3322 3418", "structure_Å": "Hf1 0.00 0.00 2.11; C2 3.74 0.12 2.92; H3 4.78 -0.05 3.28; H4 3.74 1.06 2.34; H5 3.12 0.26 3.83; N6 3.27 -0.98 2.10; C7 3.43 -2.21 2.87; H8 2.90 -2.16 3.84; H9 3.00 -3.08 2.33; H10 4.49 -2.44 3.08; C11 -1.30 -1.99 2.76; H12 -1.76 -2.78 2.14; C13 -2.00 -0.87 3.33; H14 -3.00 -0.54 3.07; C15 -1.17 -0.33 4.34; H16 -1.40 0.55 4.95; C17 0.03 -1.08 4.40; H18 0.88 -0.89 5.06; C19 -0.04 -2.11 3.42; H20 0.70 -2.88 3.24; N21 1.10 1.90 2.27; H22 0.44 2.64 2.55; H23 1.91 1.97 2.89; Hf(s) -1.82 1.16 -0.02; Hf(s) 1.36 1.95 0.00; Hf(s) -0.97 -2.00 -0.04; Hf(s) 2.25 -1.20 0.13; N(s) 0.24 -0.02 -0.01"}}, "notes": ["Whatever has over nine atoms other than H is in a wider cell than the rest. Each energy is taken against its own cell's clean slab."], "run_times": ["a search for a fragment's poses with the learned potential PET-MAD (143 atoms): 797 s on 16 vCPUs (Intel Xeon).", "a search for a step's saddles with the learned potential PET-MAD (143 atoms): 3,224 s on 16 vCPUs (Intel Xeon).", "rev-vdW-DF2 search for a saddle and its ends in our DFT code, with the learned potential PET-MAD choosing the steps (143 atoms): 2,536 s on 16 vCPUs (AMD EPYC).", "rev-vdW-DF2 relaxation of a slab in our DFT code (120 atoms): 125 s on 16 vCPUs (AMD EPYC).", "a run of our DFT code that needed more memory, 2 runs (120 to 143 atoms): 329 to 1,107 s each on 16 vCPUs (Intel Xeon).", "rev-vdW-DF2 single point on a slab in our DFT code, with a search for lower electronic states, 2 runs (120 to 143 atoms): 683 to 928 s each on 32 vCPUs (AMD EPYC).", "r²SCAN+rVV10 single point on a slab in our DFT code, with a search for lower electronic states, 2 runs (120 to 143 atoms): 507 to 899 s each on 16 vCPUs (AMD EPYC, Intel Xeon).", "optB88-vdW single point on a slab in our DFT code, with a search for lower electronic states, 2 runs (120 to 143 atoms): 219 to 398 s each on 16 vCPUs (AMD EPYC, Intel Xeon).", "RPBE single point on a slab in our DFT code, with a search for lower electronic states, 2 runs (120 to 143 atoms): 162 to 189 s each on 16 vCPUs (AMD EPYC).", "rev-vdW-DF2 single point on a slab in our DFT code, with a search for lower electronic states (120 atoms): 70 s on 16 vCPUs (AMD EPYC).", "searches for saddles and their ends with a learned potential, and not DFT (143 atoms): 22 s on one shared H100.", "rev-vdW-DF2 force constants of an adsorbate by finite differences in our DFT code, 4 runs (143 atoms): 1,578 to 3,508 s each on 16 vCPUs (AMD EPYC, Intel Xeon)."]}